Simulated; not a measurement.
{"material": "amorphous SiO₂/largely crystalline HfO₂ with an oxide layer of 75% Ti and 25% Te", "family": "dipole layers between amorphous silica and largely crystalline hafnia", "design": {"dopant": "Ti", "codopant": "Te", "share": 25}, "added_cations_1e14_per_cm2": {"Te": 1.81, "Ti": 5.44}, "method": "Learned potentials made this structure. NEP89 quenched the two films, and PET-MAD relaxed them, and then, with every mass set to 25 u, melted the middle of the stack at 5000 K, held it at 3200 K for 4.5 ps, cooled it to 1400 K in 9 ps and then to 100 K, and relaxed it. r²SCAN at 500 eV (PAW, Γ point, dipole correction) then relaxed it for up to 12 steps, towards 0.12 eV/Å. Atoms tagged 0 stayed where the potentials put them, and those tagged 2 moved as one body. The undoped stacks' and crystalline oxides' values were calculated beforehand in the DFT code, with the same PAW files. A threshold shift is the vacuum step of a blank, which is the same stack with a layer of HfO₂, less this stack's.", "check_against_measurements": "This method missed its check: for six elements, differences between mean shifts were 0.32 V off, where 0.25 was allowed and predicting no change gives 0.44. That supports a large change's direction, and not its size. The other quantities are unchecked. No measured shift was compared for Te. Measured with Ti alone, in other stacks: about +0.25 V for 1 nm of its oxide (Maeng et al., Applied Physics Letters 96, 082905, 2010).", "limits": "There is no silicon channel, gate metal or fixed charge, and the layer was put at the interface by hand. The potentials have no explicit long-range electrostatics. PET-MAD's energies favour large dipoles more than r²SCAN's do, so it probably exaggerates differences between layers. The slab's free faces can set its gap. The melt's height is fixed by an assumed volume for each oxide, which the added thickness mostly repeats.", "note": "This is one small glass. Its step scatters from glass to glass by 0.6 to 1.2 V, depending on the layer, so only the mean of many is a prediction. A state's shares are as the DFT code divides it among the atoms, and another division would give other shares.", "zero_of_the_shifts": "The blank only adds HfO₂ to HfO₂, which should shift nothing, yet its vacuum step lies 0.26 ± 0.05 V from that of the stack with no layer, for an unknown cause. So the zero of these shifts is unsure by about that much, and those from the blank were mostly more negative than the measured ones.", "threshold_shift_of_all_cells_V": {"mean": -0.373, "standard_error": 0.063, "cells": 126, "mean_from_the_stack_with_no_layer": -0.104}, "r2SCAN": {"vacuum_step_hafnia_less_silica_eV": -0.295, "slab_gap_eV": 2.581, "highest_filled_state_shares": {"Si": 0.0, "O": 0.95, "Hf": 0.05, "Ti": 0.0, "Te": 0.0}, "lowest_empty_state_shares": {"Si": 0.0, "O": 0.2, "Hf": 0.02, "Ti": 0.75, "Te": 0.02}, "threshold_shift_V": -1.637, "largest_force_left_eV_per_angstrom": 0.108, "dopants": {"Te": {"effective_coordination_number": 3.41, "oxygen_bond_angstrom": 1.943, "share_of_its_oxygens_on_Si": 0.33, "share_of_its_oxygens_on_Hf": 0.33}, "Ti": {"effective_coordination_number": 4.57, "oxygen_bond_angstrom": 1.886, "share_of_its_oxygens_on_Si": 0.24, "share_of_its_oxygens_on_Hf": 0.72}}, "Si_O_Si_bridges": 41, "oxygens_on_one_Si": 13, "O_O_bonds": 0}, "structure_from_the_learned_potentials": {"cell_angstrom": [10.5, 10.5, 29.0], "elements": "Si O O O O Si Si O O O Si O Si O O Si Si O Si Si O O O O O O O Si O O Si O O O O O O O Si O Si Si O O Si O Si O O O O Si O O O O Si O O O Si O O Si O O Si O O Si Si Si O Hf Hf O O O O O O O O Hf O Hf O O O O O Hf O Hf O Hf O O O O O Hf Hf O O Hf Hf O O O O O Hf Hf O O O O Hf Hf O O O O Hf Hf O O O O Hf Hf O O Hf Hf O Hf Hf O O O Hf O O O O Ti O O O Te O O Ti O O O O Ti Ti Ti O O O Ti Te O", "tags": "000001011011011100101010101100101100001101100101011011011110000110100100221222121111112221212121122121112212111222111122122112111222222112212211111111111111111111111111", "positions_angstrom": [[2.89, 8.423, 5.659], [7.888, 6.806, 6.007], [8.286, 2.009, 6.986], [9.665, 8.575, 5.511], [4.387, 8.602, 5.084], [6.908, 5.869, 15.513], [6.776, 9.222, 8.541], [4.067, 3.211, 9.749], [0.548, 5.649, 12.814], [8.072, 8.752, 7.677], [9.538, 2.744, 14.425], [0.487, 5.756, 10.088], [1.938, 3.24, 6.726], [8.502, 8.855, 12.16], [4.912, 2.018, 12.625], [9.43, 6.012, 9.736], [1.843, 8.073, 8.2], [3.144, 2.26, 6.246], [9.673, 8.8, 11.076], [1.388, 6.0, 6.201], [6.157, 1.79, 10.24], [4.971, 0.527, 5.494], [3.245, 7.452, 14.088], [1.742, 9.541, 5.302], [8.692, 4.985, 10.789], [8.966, 5.626, 8.196], [9.236, 7.617, 10.012], [8.756, 3.549, 11.561], [0.643, 9.047, 7.659], [0.4, 2.81, 6.422], [0.005, 1.299, 10.064], [2.182, 4.626, 5.963], [5.815, 8.879, 12.856], [3.953, 1.14, 17.996], [7.006, 9.18, 5.249], [5.868, 2.868, 5.938], [1.496, 6.551, 7.732], [10.315, 5.756, 5.903], [2.125, 8.205, 11.319], [6.672, 9.35, 10.039], [8.16, 8.385, 6.082], [6.335, 1.902, 11.839], [7.231, 3.247, 11.994], [10.125, 0.452, 6.031], [8.85, 5.644, 6.572], [1.588, 1.753, 10.274], [0.329, 9.528, 6.121], [2.16, 8.443, 9.709], [4.987, 1.571, 7.998], [9.481, 2.42, 10.644], [2.553, 6.646, 11.488], [9.874, 1.693, 7.003], [10.064, 10.315, 10.555], [7.181, 0.634, 12.29], [2.157, 7.042, 5.224], [7.68, 9.766, 14.404], [7.265, 9.627, 12.859], [2.086, 4.096, 11.097], [8.272, 6.019, 14.577], [5.635, 9.435, 7.414], [4.702, 1.822, 6.405], [6.578, 3.609, 8.3], [3.113, 8.473, 7.276], [1.388, 5.525, 11.427], [0.567, 8.349, 11.788], [1.97, 3.516, 8.311], [2.429, 3.123, 9.835], [10.328, 1.296, 8.488], [8.047, 4.34, 6.108], [5.454, 2.645, 9.098], [7.188, 3.207, 6.83], [5.518, 9.542, 5.8], [3.576, 2.155, 22.089], [0.075, 0.684, 23.482], [1.219, 4.663, 16.781], [7.071, 2.154, 22.093], [5.32, 4.642, 23.858], [5.326, 7.083, 23.909], [5.278, 8.633, 20.185], [5.327, 9.891, 23.855], [3.661, 6.465, 19.422], [8.894, 9.038, 16.672], [6.928, 4.492, 16.307], [3.748, 10.31, 19.842], [6.769, 7.182, 16.507], [10.467, 4.791, 19.758], [0.072, 4.682, 21.901], [0.07, 7.406, 22.096], [0.08, 9.933, 21.897], [8.661, 8.697, 20.194], [1.828, 9.888, 23.852], [2.147, 7.765, 18.501], [3.572, 4.683, 21.903], [7.011, 10.15, 19.902], [0.073, 2.157, 22.095], [7.091, 4.376, 19.686], [2.169, 8.673, 20.189], [3.573, 7.403, 22.099], [8.821, 4.642, 23.857], [10.297, 3.947, 15.291], [7.077, 7.402, 22.09], [3.502, 4.538, 19.698], [6.839, 2.458, 16.315], [8.994, 6.045, 19.146], [1.827, 1.83, 23.905], [3.576, 0.684, 23.48], [10.402, 10.381, 16.531], [8.819, 7.086, 23.916], [3.714, 6.878, 17.016], [5.492, 5.86, 14.671], [0.395, 8.646, 17.974], [3.579, 9.928, 21.898], [7.074, 5.936, 23.486], [8.822, 3.272, 22.384], [5.442, 0.77, 20.101], [6.286, 5.971, 18.974], [2.684, 3.6, 17.91], [8.52, 0.889, 19.645], [7.072, 0.686, 23.484], [8.823, 8.522, 22.381], [2.77, 4.796, 15.365], [1.821, 4.638, 23.857], [8.827, 9.895, 23.849], [6.913, 8.894, 18.254], [6.921, 9.32, 16.124], [1.822, 8.519, 22.381], [0.452, 6.312, 15.753], [1.749, 3.851, 20.315], [0.85, 9.608, 14.864], [5.321, 1.835, 23.911], [5.322, 3.274, 22.384], [5.326, 8.52, 22.382], [1.817, 7.08, 23.911], [7.074, 9.932, 21.9], [0.068, 5.934, 23.487], [5.278, 7.49, 18.42], [7.337, 2.964, 18.263], [1.824, 3.272, 22.381], [3.57, 5.934, 23.488], [5.26, 3.67, 20.186], [8.821, 1.835, 23.911], [7.074, 4.68, 21.902], [8.99, 7.941, 18.457], [8.924, 3.509, 20.226], [3.402, 0.014, 14.462], [0.281, 1.158, 18.082], [1.21, 5.91, 18.433], [3.959, 0.003, 16.52], [3.704, 9.159, 18.024], [8.617, 1.236, 16.866], [5.935, 0.552, 16.562], [4.013, 3.257, 13.893], [2.245, 1.132, 19.82], [4.928, 8.986, 15.564], [2.163, 1.738, 18.168], [10.388, 3.678, 18.053], [2.344, 2.358, 14.102], [10.426, 1.398, 14.714], [7.993, 2.529, 14.711], [3.83, 6.291, 15.316], [10.068, 5.649, 14.39], [4.193, 8.936, 13.684], [2.093, 0.502, 16.63], [9.626, 3.466, 12.951], [3.043, 9.224, 12.152], [9.124, 2.049, 18.474], [1.591, 0.462, 13.763], [4.93, 2.617, 15.373]]}, "structure_after_r2SCAN": {"cell_angstrom": [10.5, 10.5, 29.0], "elements": "Si O O O O Si Si O O O Si O Si O O Si Si O Si Si O O O O O O O Si O O Si O O O O O O O Si O Si Si O O Si O Si O O O O Si O O O O Si O O O Si O O Si O O Si O O Si Si Si O Hf Hf O O O O O O O O Hf O Hf O O O O O Hf O Hf O Hf O O O O O Hf Hf O O Hf Hf O O O O O Hf Hf O O O O Hf Hf O O O O Hf Hf O O O O Hf Hf O O Hf Hf O Hf Hf O O O Hf O O O O Ti O O O Te O O Ti O O O O Ti Ti Ti O O O Ti Te O", "tags": "000001011011011100101010101100101100001101100101011011011110000110100100221222121111112221212121122121112212111222111122122112111222222112212211111111111111111111111111", "positions_angstrom": [[2.89, 8.423, 5.659], [7.888, 6.806, 6.007], [8.286, 2.009, 6.986], [9.665, 8.575, 5.511], [4.387, 8.602, 5.084], [7.101, 5.685, 15.442], [6.776, 9.222, 8.541], [4.125, 3.187, 9.751], [0.754, 5.657, 12.793], [8.072, 8.752, 7.677], [9.873, 2.717, 14.383], [0.592, 5.684, 10.058], [1.938, 3.24, 6.726], [8.695, 8.736, 12.11], [5.178, 1.821, 12.622], [9.538, 5.98, 9.714], [1.843, 8.073, 8.2], [3.144, 2.26, 6.246], [9.88, 8.747, 11.051], [1.388, 6.0, 6.201], [6.283, 1.774, 10.205], [4.971, 0.527, 5.494], [3.529, 7.446, 14.092], [1.742, 9.541, 5.302], [8.803, 4.962, 10.78], [8.966, 5.626, 8.196], [9.433, 7.596, 9.956], [8.921, 3.545, 11.58], [0.643, 9.047, 7.659], [0.4, 2.81, 6.422], [0.111, 1.261, 10.049], [2.182, 4.626, 5.963], [6.083, 8.846, 12.805], [4.462, 1.117, 17.965], [7.006, 9.18, 5.249], [5.868, 2.868, 5.938], [1.496, 6.551, 7.732], [10.315, 5.756, 5.903], [2.308, 8.15, 11.287], [6.676, 9.337, 10.038], [8.16, 8.385, 6.082], [6.578, 1.806, 11.788], [7.408, 3.184, 12.009], [10.125, 0.452, 6.031], [8.85, 5.644, 6.572], [1.703, 1.679, 10.204], [0.329, 9.528, 6.121], [2.218, 8.44, 9.688], [4.987, 1.571, 7.998], [9.647, 2.394, 10.696], [2.715, 6.58, 11.379], [9.874, 1.693, 7.003], [10.214, 10.271, 10.54], [7.49, 0.568, 12.191], [2.157, 7.042, 5.224], [7.993, 9.719, 14.357], [7.528, 9.581, 12.829], [2.153, 4.021, 11.089], [8.55, 5.818, 14.665], [5.635, 9.435, 7.414], [4.702, 1.822, 6.405], [6.578, 3.609, 8.3], [3.113, 8.473, 7.276], [1.524, 5.481, 11.383], [0.762, 8.315, 11.792], [1.97, 3.516, 8.311], [2.491, 3.083, 9.81], [10.328, 1.296, 8.488], [8.047, 4.34, 6.108], [5.503, 2.619, 9.104], [7.188, 3.207, 6.83], [5.518, 9.542, 5.8], [4.176, 2.071, 22.036], [0.675, 0.601, 23.429], [1.683, 4.642, 16.754], [7.671, 2.07, 22.041], [5.92, 4.558, 23.806], [5.926, 6.999, 23.857], [5.845, 8.53, 20.132], [5.927, 9.808, 23.802], [4.124, 6.377, 19.336], [9.349, 8.963, 16.608], [6.882, 4.269, 16.161], [4.316, 10.233, 19.784], [6.967, 7.033, 16.406], [11.048, 4.724, 19.742], [0.672, 4.598, 21.849], [0.67, 7.322, 22.044], [0.681, 9.85, 21.845], [9.283, 8.598, 20.132], [2.428, 9.805, 23.8], [2.671, 7.748, 18.436], [4.173, 4.599, 21.85], [7.55, 9.985, 19.831], [0.673, 2.073, 22.043], [7.693, 4.346, 19.66], [2.7, 8.598, 20.143], [4.174, 7.32, 22.046], [9.421, 4.558, 23.805], [10.669, 3.868, 15.28], [7.678, 7.318, 22.038], [4.125, 4.45, 19.646], [7.338, 2.258, 16.407], [9.44, 5.906, 19.149], [2.428, 1.746, 23.852], [4.176, 0.6, 23.427], [10.889, 10.285, 16.559], [9.42, 7.002, 23.864], [4.112, 6.809, 16.906], [5.796, 5.832, 14.455], [0.912, 8.632, 17.874], [4.18, 9.844, 21.846], [7.674, 5.852, 23.433], [9.422, 3.188, 22.331], [6.025, 0.657, 20.012], [6.692, 5.788, 18.865], [3.24, 3.598, 17.854], [8.993, 0.795, 19.556], [7.672, 0.603, 23.432], [9.423, 8.438, 22.329], [3.147, 4.691, 15.292], [2.421, 4.554, 23.805], [9.428, 9.811, 23.797], [7.507, 8.609, 18.232], [7.355, 9.148, 16.094], [2.423, 8.436, 22.329], [0.788, 6.234, 15.736], [2.348, 3.799, 20.248], [1.209, 9.621, 14.805], [5.921, 1.751, 23.859], [5.923, 3.19, 22.331], [5.926, 8.436, 22.33], [2.417, 6.997, 23.858], [7.674, 9.848, 21.848], [0.669, 5.85, 23.434], [5.744, 7.365, 18.357], [7.99, 3.011, 18.168], [2.424, 3.188, 22.329], [4.171, 5.85, 23.436], [5.875, 3.564, 20.148], [9.422, 1.751, 23.858], [7.675, 4.596, 21.85], [9.536, 7.821, 18.416], [9.536, 3.403, 20.176], [3.669, -0.004, 14.298], [0.829, 1.034, 18.138], [1.62, 5.922, 18.369], [4.449, 0.151, 16.368], [4.251, 9.08, 18.0], [9.247, 1.239, 16.822], [6.637, 0.364, 16.821], [4.455, 2.95, 14.046], [2.827, 1.093, 19.819], [5.317, 9.151, 15.448], [2.674, 1.726, 18.184], [11.007, 3.575, 18.043], [2.69, 2.304, 13.999], [10.788, 1.385, 14.507], [8.343, 2.439, 14.723], [4.172, 6.212, 15.214], [10.356, 5.563, 14.407], [4.461, 8.919, 13.621], [2.6, 0.512, 16.582], [9.815, 3.542, 12.953], [3.29, 9.133, 12.072], [9.716, 1.983, 18.485], [1.876, 0.433, 13.629], [5.213, 1.932, 15.457]]}, "run_times": ["melt and quench of 2 cells with the learned potential PET-MAD, 64 runs (168 atoms): 2,744 to 5,994 s each on 4 vCPUs (AMD EPYC, Intel Xeon).", "r²SCAN relaxation, 128 runs (168 atoms): 97 to 1,153 s each on 16 vCPUs (AMD EPYC, Intel Xeon).", "HSE06 single point, 4 runs (168 atoms): 422 to 689 s each on 16 vCPUs (AMD EPYC, Intel Xeon)."]}